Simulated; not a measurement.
{"what": "The passage of one Au atom through graphene with a divacancy whose 4 rim atoms are replaced by N.", "series": ["Metals through graphene with a divacancy whose 4 rim atoms are replaced by N (the metal changes)", "Au through openings in graphene (the opening changes)"], "method": "Plane-wave PAW DFT in our DFT code, with a smooth cutoff about 510 eV, Gaussian smearing of 0.05 eV, a dipole correction and a search for lower electronic states at each minimum and top. Structures, and every value that names no other method, are from r²SCAN+rVV10 on a shifted 2×2 k-mesh, at its own lattice constant. The values of HSE06+rVV10, rev-vdW-DF2, RPBE are single points at those structures, and not their own minima or saddles. HSE06's rVV10 has our DFT code's own fitted damping. RPBE has no dispersion. Each value under energies includes the change that r²SCAN+rVV10 gave on a shifted 4×4 k-mesh. The periodic cell is neutral, with one guest, and the sheet free-standing, with no substrate, metal film or field. Energies are static, with no zero-point or thermal terms, and with collinear spin and no spin–orbit coupling.", "search": "The learned potential PET-MAD-S 1.6 proposed the structures: it dropped the atom on up to ten spots of each face (or of one, where they're alike) and put it at 16 random places in the sheet, all within 2.5 Å of the defect's middle. The minima and tops given here were then relaxed in r²SCAN+rVV10, with every atom free and the cell fixed, the tops by a climbing elastic band. The atom was also dropped into the widest channel in r²SCAN+rVV10 itself. The path is the lowest over all those hops, which may be joined through copies by symmetry. Hops that looked far lower than the highest weren't climbed. No path was tried on which the atom stays behind in place of one of the sheet's, so a lower route may exist.", "lab_check": "The barriers are unchecked, as we found no measured one for a metal's passage through a known opening. Against related measurements, mostly on supported sheets or bulk crystals, r²SCAN+rVV10 missed two of our marks. Taking a top under the free atom's energy plus 0.3 eV as passable, it gave 4 of 5 reported outcomes (3 of them inferred with DFT's help), but not the only one that was blocked, Au at bilayer silica. For K on graphene it gave a binding 46% (0.46 eV) stronger, and a height just over 7% lower, than those on graphite, against marks of 25% and 7%. It met our marks on 6 bond lengths in graphene's holes (1.2% off on average; 4 are EXAFS fits of N-doped carbon powders) and on adatoms' sites and magnetism (5 of 6 right, but not Co's site).", "known_errors": "The search can miss a lower path or minimum. A second one, with other random starts and twice the effort, moved 5 of 58 random cases' barriers by over 0.1 eV: one down by 0.4 eV (53%), and four up by 8 to 14%. Another learned potential led DFT to a barrier over 0.1 eV lower in 2 of 27 (by 4 to 5%), and to such a deeper minimum in 1 of 28 (by 7% of its binding). Cells about twice as large moved 10 barriers by 0.05 eV on average (1.5% of their mean, but 45% of the smallest), and their binding energies by up to 7%, though the cases that depend most on the k-mesh weren't among them. In 4 cases VASP, on the same structures, differed by up to 0.02 eV in the barrier (at most 8%) and up to 0.13 eV in the binding energy (29% of that one).", "definitions": "A minimum counts if the guest has pulled none of the sheet's atoms from its place and lies within 3.3 Å of the defect's axis, or else only where no other was found. A landing is the lowest such one that an atom dropped from that side relaxed into, which can lie within the sheet, or at which the proposed paths stopped at over 0.5 Å from the middle on that side, if the way from there has the same top. A barrier is the path's top over that landing, so it leaves out the energy to get away again afterwards. The binding energy is the free atom's and the empty sheet's, less that of the deepest minimum that counts, which needn't lie on the path. A height is over the sheet's middle plane, as that lies about the atom. The solid metal is fcc Au.", "empty_sheet": {"cell": "C66N4", "unstrained_lattice_constant_A": 2.455, "faces_are_alike": true, "widest_straight_channel_radius_to_the_nuclei_A": 1.92, "buckling_A": 0.3, "cell_moment_muB": {"r²SCAN+rVV10": 0.0, "HSE06+rVV10": 0.0, "rev-vdW-DF2": 0.0, "RPBE": 0.0}, "work_function_of_the_upper_face_eV": 4.51, "about": "This is the lowest form that was found from starts near the plain cut. One whose atoms have hopped to other sites could be lower.", "largest_move_as_the_opening_relaxed_A": 0.17}, "free_atom_moment_muB": {"r²SCAN+rVV10": 1.0, "HSE06+rVV10": 1.0, "rev-vdW-DF2": 1.0, "RPBE": 1.0}, "outcome": "From above the atom relaxes as far as it does from below, so no barrier was found on the way in. What holds it back is the depth of its minimum. In r²SCAN+rVV10 the opening holds the atom 3.1 eV more tightly than the perfect sheet does, so getting away costs more than passing.", "energies": {"barrier_from_above_eV": {"r²SCAN+rVV10": 0.0}, "binding_energy_eV": {"r²SCAN+rVV10": 3.64, "HSE06+rVV10": 3.37, "rev-vdW-DF2": 3.25, "RPBE": 1.9}, "deepest_minimum_over_the_solid_metal_eV": {"r²SCAN+rVV10": 0.17}, "deepest_minimum_over_an_adatom_on_the_perfect_sheet_eV": {"r²SCAN+rVV10": -3.14, "HSE06+rVV10": -3.06, "rev-vdW-DF2": -2.87, "RPBE": -2.11}}, "agreement": {"binding_energy": "The 4 functionals span 1.74 eV (48% of r²SCAN+rVV10's value), and agree on the sign."}, "landing_from_above": {"height_A": -0.0, "nearest_neighbours_A": {"N": [1.96, 1.96, 1.96, 1.96]}, "guest_hirshfeld_moment_muB": 0.0, "guest_bader_charge_e": 1.07, "largest_move_of_a_sheet_atom_A": 0.18, "cell_moment_muB": {"r²SCAN+rVV10": 0.0, "HSE06+rVV10": 0.0, "rev-vdW-DF2": 0.0, "RPBE": 0.0}, "work_function_of_the_upper_face_eV": 3.6}, "structures": {"about": "Cartesian positions in Å, from r²SCAN+rVV10, of the guest and of 24 of the sheet's atoms about its way.", "cell": [[14.728, 0.0, 0.0], [-7.364, 12.755, 0.0], [0.0, 0.0, 14.0]], "empty": ["C -1.75 2.47 -0.07", "N -0.57 1.83 -0.15", "C -1.82 3.90 -0.04", "C 1.82 -3.90 0.04", "N 0.57 -1.83 0.15", "C 1.75 -2.47 0.06", "N 1.87 0.43 -0.15", "C 3.02 -0.27 -0.07", "C 0.58 2.49 -0.12", "C 1.87 1.75 -0.12", "C -0.60 4.62 -0.04", "C 0.62 3.91 -0.06", "C 2.99 -1.72 0.00", "C 4.29 0.38 -0.04", "C 3.08 2.50 -0.06", "C -4.29 -0.38 0.04", "C -3.08 -2.50 0.06", "C -3.02 0.27 0.06", "N -1.87 -0.43 0.15", "C -2.99 1.72 0.00", "C -0.62 -3.91 0.06", "C 0.60 -4.62 0.04", "C -1.87 -1.75 0.12", "C -0.58 -2.49 0.12"], "landing_from_above": ["Au 0.00 0.00 0.00", "C -1.75 2.47 0.00", "N -0.52 1.89 0.00", "C -1.81 3.90 0.00", "C 1.81 -3.90 0.00", "N 0.52 -1.89 -0.01", "C 1.75 -2.47 -0.01", "N 1.89 0.50 0.00", "C 3.02 -0.28 0.00", "C 0.67 2.58 0.01", "C 1.90 1.87 0.01", "C -0.60 4.64 0.01", "C 0.65 3.97 0.01", "C 2.97 -1.72 0.00", "C 4.28 0.38 0.00", "C 3.11 2.54 0.01", "C -4.28 -0.38 -0.01", "C -3.11 -2.54 -0.01", "C -3.02 0.28 -0.01", "N -1.89 -0.50 -0.01", "C -2.97 1.72 0.00", "C -0.65 -3.97 0.00", "C 0.60 -4.64 0.00", "C -1.90 -1.87 -0.01", "C -0.67 -2.58 -0.01"]}, "run_times": ["relaxation with r²SCAN+rVV10 in our DFT code (2 atoms): 4 s on 8 vCPUs (AMD EPYC).", "starting structures, relaxed by the learned potential PET-MAD-S 1.6 (70 atoms): 80 s on 4 vCPUs (AMD EPYC).", "r²SCAN+rVV10 relaxations in our DFT code, with searches for lower electronic states, 7 runs (70 to 71 atoms): 123 to 336 s each on 16 vCPUs (AMD EPYC).", "a search for resting places and paths, by the learned potential PET-MAD-S 1.6 (71 atoms): 97 s on 8 vCPUs (Intel Xeon).", "single points in our DFT code, with searches for lower electronic states, by r²SCAN+rVV10, rev-vdW-DF2, RPBE, 3 runs (1 to 71 atoms): 49 to 377 s each on 16 vCPUs (AMD EPYC).", "HSE06+rVV10 single point in our DFT code, started from r²SCAN+rVV10's, with searches for lower electronic states, 3 runs (1 to 71 atoms): 19 to 43 s each on one H200.", "r²SCAN+rVV10 relaxation of the solid metal in our DFT code (1 atoms): 14 s on 8 vCPUs (AMD EPYC)."]}